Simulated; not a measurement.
{"material": "amorphous As₄₁Se₅₉", "family": "selector and phase-change alloys", "design": {"base": "As", "second": "Se", "second_percent": 59, "third": null, "third_percent": 0, "fourth": null, "fourth_percent": 0}, "nominal_atomic_percent": {"As": 41.0, "Se": 59.0}, "method": "One cell of this glass, which learned potentials quenched from the melt and DFT then relaxed. One cell's values scatter about the glass's. The melts were cooled under a load, which was chosen to bring six trial glasses near their measured densities. So fast a quench leaves more disorder than a real glass has, and the composition may really crystallise or unmix. VASP then calculated the cells in r²SCAN+rVV10 at one k-point, without spin. A cell counts as relaxed if no force is over 0.15 eV/Å. A learned potential proposes how the ions follow a strain or a field, and directions in which it slides are pinned. That can leave one cell's modulus a fifth too high. The moduli are Voigt's averages, an upper bound. Neighbours are counted within 0.4 Å of the sum of their covalent radii but not across four-membered rings, and their means are over the atoms. The mean bond length averages each kind of bond's median. The formation energy is from the elements' crystals and molecules, whose runs had their own cutoff and k-meshes, with no correction. The electrons' responses are plain r²SCAN's. The spectrum is of independent electrons on a finer mesh, with the empty bands raised by HSE06's shift. Tauc's line is fitted where α is 100,000 to 400,000 per cm. The index is at 1550 nm, from that spectrum alone. The index leaves out the defects' absorption, below the Tauc gap or under 0.25 eV in r²SCAN. A nearly gapless cell's index can be a fifth from the others'.", "check_against_measurements": {"summary": "Against measurements on chalcogenide films and glasses, this method's mean error, and its root-mean-square error in a change, were: density 3% low and 4% (32 cases, and 1 with no value); Young's modulus 14% low and 20% (32 cases); index 7% high and 11% (18 cases); dielectric constant κ 4% high and 24% (8 cases, and 2 with no value); Tauc gap 22% low and 29% (27 cases). Over amorphous materials of all sorts, they were 1% high and 2% for 50 bond lengths, and 1% high and 13% for 53 coordination numbers. Between like materials the Tauc gap did no better than predicting no change. There were too few cases to judge dielectric constant κ. No formation energy or thermal conductivity was compared.", "properties": {"density": {"bar": "met", "least_change_taken_as_resolved": "10%"}, "Young's modulus": {"bar": "missed, with an error in a change of 20%, against a bar of 13% and 44% for predicting no change", "least_change_taken_as_resolved": "22%"}, "refractive index": {"bar": "missed, with an error in a change of 11%, against a bar of 3.5% and 22% for predicting no change", "least_change_taken_as_resolved": "13%"}, "mean bond length": {"bar": "missed, with an error in a change of 2.7% among films, against a bar of 2% and 22% for predicting no change", "least_change_taken_as_resolved": "4%"}, "mean coordination number": {"bar": "missed, with an error in a change of 13% (15% among films), against a bar of 10% and 69% for predicting no change", "least_change_taken_as_resolved": "17%"}}, "failed": {"Tauc gap, between like materials": "an error in a change of 29%, against a bar of 9% and 24% for predicting no change"}}, "atoms_in_the_cell": {"As": 42, "Se": 60}, "density_g_per_cm3": 4.415, "youngs_modulus_gpa": 14.739, "mean_coordination": 2.412, "mean_bond_length_angstrom": 2.428, "formation_energy_ev_per_atom": -0.034, "static_dielectric_constant": 10.543, "refractive_index": 2.843, "tauc_gap_ev": 1.613, "bulk_modulus_gpa": 12.138, "shear_modulus_gpa": 5.679, "electronic_dielectric_constant": 7.673, "hse06_gap_between_levels_at_gamma_ev": 1.757, "failures": [], "structure_from_the_learned_potential": {"cubic_cell_side_angstrom": 14.399, "positions_angstrom": {"As": [[2.034, 2.989, 7.313], [10.999, 10.578, 12.13], [6.701, 4.217, 9.959], [5.013, 14.301, 11.672], [4.661, 1.357, 0.567], [3.194, 0.493, 10.077], [6.779, 8.675, 10.831], [10.695, 6.847, 8.269], [0.281, 12.706, 6.823], [8.128, 13.018, 5.22], [14.101, 7.823, 9.965], [4.983, 12.207, 5.582], [4.061, 11.67, 13.833], [13.275, 4.695, 8.1], [4.16, 5.002, 12.057], [11.046, 12.277, 4.132], [13.043, 13.091, 11.194], [4.599, 8.743, 7.751], [1.529, 2.025, 1.525], [4.295, 11.918, 11.315], [1.452, 9.906, 11.875], [9.9, 9.881, 6.178], [13.618, 1.578, 13.582], [11.514, 14.306, 7.308], [2.554, 13.98, 4.061], [7.317, 4.51, 1.733], [11.057, 13.886, 0.757], [2.716, 10.487, 4.666], [8.84, 5.242, 5.327], [1.36, 10.877, 8.256], [8.391, 7.379, 4.131], [1.067, 4.737, 3.488], [8.629, 14.068, 11.894], [11.081, 8.863, 1.819], [7.602, 13.749, 1.061], [8.595, 7.315, 13.887], [6.72, 2.742, 6.662], [0.64, 3.225, 10.332], [3.744, 8.105, 13.935], [3.492, 7.056, 4.004], [7.534, 11.935, 12.562], [13.487, 6.277, 1.223]], "Se": [[9.01, 5.0, 0.035], [14.183, 3.332, 6.353], [7.922, 10.836, 10.489], [5.9, 3.336, 12.079], [1.449, 6.499, 5.178], [8.575, 7.131, 11.441], [1.472, 5.904, 1.369], [12.305, 12.247, 2.095], [1.246, 9.435, 6.254], [2.619, 0.031, 0.687], [10.97, 7.892, 13.976], [9.121, 11.939, 7.147], [0.384, 4.81, 12.109], [3.43, 4.104, 5.673], [9.43, 0.108, 2.443], [6.932, 0.173, 10.275], [3.305, 8.368, 11.55], [2.248, 2.019, 11.678], [6.353, 13.966, 6.566], [1.852, 10.756, 14.103], [5.973, 0.5, 2.412], [13.448, 8.565, 2.078], [8.645, 3.642, 3.569], [10.489, 9.24, 8.39], [5.153, 6.065, 10.116], [2.074, 4.683, 9.041], [12.117, 10.463, 5.282], [9.37, 11.184, 13.89], [12.212, 1.591, 1.147], [10.867, 2.193, 6.752], [5.268, 6.259, 13.816], [10.558, 6.968, 3.218], [13.094, 4.922, 3.196], [4.811, 2.25, 5.242], [6.746, 6.688, 2.537], [3.657, 3.141, 1.846], [7.892, 1.039, 13.771], [4.822, 11.161, 7.763], [6.858, 11.189, 4.335], [13.763, 14.356, 8.352], [2.107, 12.868, 10.883], [12.099, 0.818, 11.863], [11.891, 6.923, 10.386], [6.743, 5.128, 6.504], [5.479, 9.735, 14.207], [13.617, 10.086, 9.077], [14.12, 8.325, 12.345], [2.36, 13.9, 6.504], [2.634, 8.972, 2.832], [12.492, 6.509, 6.709], [10.941, 12.297, 10.347], [5.324, 2.754, 8.611], [12.856, 11.676, 13.215], [12.938, 3.867, 13.249], [1.255, 12.023, 3.509], [5.116, 8.259, 5.436], [12.119, 14.28, 4.987], [11.2, 3.477, 8.667], [0.817, 1.188, 3.67], [6.935, 8.277, 8.42]]}}, "structure_relaxed_by_dft": {"cubic_cell_side_angstrom": 14.367, "positions_angstrom": {"As": [[2.206, 2.924, 7.043], [10.972, 10.591, 12.144], [6.62, 4.064, 9.683], [4.951, 14.207, 11.66], [4.516, 1.231, 0.515], [3.107, 0.328, 10.078], [6.915, 8.476, 10.714], [10.768, 7.036, 8.344], [0.214, 12.668, 7.054], [8.204, 13.335, 5.385], [14.254, 7.637, 10.149], [5.219, 11.837, 5.386], [4.203, 11.526, 13.906], [13.434, 4.862, 8.096], [4.038, 4.952, 11.794], [10.762, 12.415, 4.122], [13.164, 13.138, 11.436], [4.837, 8.723, 7.677], [1.432, 2.134, 1.615], [4.431, 11.759, 11.377], [1.343, 9.921, 12.049], [9.423, 9.93, 6.313], [13.481, 1.877, 13.677], [11.486, 0.108, 7.369], [2.533, 13.941, 4.157], [7.357, 4.276, 1.772], [10.93, 14.144, 0.816], [2.382, 10.592, 4.813], [9.056, 5.358, 5.262], [1.427, 10.799, 8.287], [8.358, 7.317, 3.901], [0.94, 4.787, 3.962], [8.525, 13.913, 11.815], [10.964, 8.852, 1.64], [7.515, 13.63, 1.127], [8.638, 7.128, 13.763], [6.782, 2.687, 6.228], [0.566, 3.005, 10.258], [3.685, 7.972, 13.725], [3.304, 7.201, 4.054], [7.525, 11.747, 12.509], [13.503, 6.304, 1.469]], "Se": [[8.799, 4.758, 14.197], [14.234, 3.453, 6.299], [8.243, 10.584, 10.548], [5.606, 3.127, 11.692], [1.411, 6.719, 5.46], [8.592, 6.823, 11.333], [1.478, 5.888, 1.715], [12.037, 12.346, 2.095], [0.72, 9.599, 6.252], [2.399, 0.063, 0.801], [10.996, 7.805, 13.788], [9.127, 12.111, 7.281], [0.428, 4.705, 11.983], [3.586, 4.372, 5.65], [9.235, 0.356, 2.433], [6.843, 0.139, 10.205], [3.311, 8.578, 11.378], [1.944, 1.646, 11.705], [5.982, 13.925, 6.298], [1.987, 10.708, 14.27], [5.711, 0.263, 2.397], [13.33, 8.703, 2.046], [8.887, 3.661, 3.584], [10.678, 9.434, 8.313], [5.102, 5.976, 9.863], [2.278, 4.249, 9.066], [11.432, 10.252, 4.907], [9.42, 11.337, 13.929], [12.164, 1.78, 1.349], [10.932, 2.406, 6.738], [5.244, 6.13, 13.529], [10.252, 6.746, 2.598], [12.976, 5.178, 3.56], [4.878, 2.675, 4.694], [6.57, 6.351, 2.587], [3.563, 3.252, 1.445], [7.696, 0.861, 13.692], [5.379, 11.092, 7.655], [7.37, 11.456, 4.171], [13.727, 0.112, 8.466], [2.188, 12.553, 10.849], [12.009, 0.805, 12.099], [11.915, 7.124, 10.492], [7.028, 5.048, 6.555], [5.477, 9.482, 14.25], [13.843, 9.968, 9.447], [14.329, 8.023, 12.588], [2.41, 13.593, 6.592], [2.441, 9.132, 2.936], [12.586, 6.697, 6.788], [11.149, 12.344, 10.396], [5.424, 2.537, 8.219], [12.92, 11.55, 13.298], [12.766, 4.099, 13.003], [1.07, 12.164, 3.508], [5.125, 8.394, 5.318], [12.194, 14.135, 5.098], [11.374, 3.626, 8.675], [0.999, 1.413, 3.909], [7.146, 8.077, 8.315]]}}, "run_times": ["melt and quench on a learned NEP in LAMMPS, and an anneal on PET-MAD-S 1.6, 6 runs (98 to 102 atoms): 763 to 797 s each on 4 vCPUs (Intel Xeon).", "r²SCAN+rVV10 relaxation in VASP, 6 runs (98 to 102 atoms): 481 to 1,914 s each on 16 vCPUs (AMD EPYC, Intel Xeon).", "r²SCAN response to a field in VASP, 4 runs (98 to 102 atoms): 1,562 to 3,164 s each on 16 vCPUs (AMD EPYC, Intel Xeon).", "r²SCAN+rVV10 force constants in VASP, 4 runs (98 to 102 atoms): 420 to 850 s each on 16 vCPUs (AMD EPYC, Intel Xeon).", "r²SCAN+rVV10 elastic constants in VASP, with no result: 609 s on 16 vCPUs (Intel Xeon).", "HSE06 levels in VASP, 4 runs (98 to 102 atoms): 153 to 207 s each on 16 vCPUs (AMD EPYC, Intel Xeon).", "r²SCAN optical spectrum in VASP, 4 runs (98 to 102 atoms): 365 to 640 s each on 16 vCPUs (AMD EPYC, Intel Xeon).", "r²SCAN+rVV10 elastic constants in VASP, 5 runs (98 to 102 atoms): 801 to 1,197 s each on 16 vCPUs (AMD EPYC, Intel Xeon)."]}